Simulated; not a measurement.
{"formula": "CsKPbF6", "space_group": "P312", "property": "electric field gradients and quadrupole couplings", "method": {"name": "r²SCAN", "program": "dft", "known_error": "In our tests on 74 crystals, 83 quadrupole couplings of various elements lay typically 10% from the measured ones, and within 25% four times in five, though small ones can be far off."}, "notes": ["The gradients are for atoms at rest. Vzz is the tensor's principal value of largest size. A coupling is the size of eQVzz/h, for the isotope's tabulated quadrupole moment Q (Stone, IAEA, INDC(NDS)-0833, 2021).", "Spin–orbit coupling is left out, which can move the gradients at and beside Pb. In our tests it moved some heavy elements' by next to nothing, and Bi's in Bi₂Se₃ by over half.", "We haven't compared a gradient at Pb with measurement, so the known error doesn't cover it.", "The remaining notes are on the crystal's structure and ground state.", "The gap of a halide in r²SCAN is typically 25 to 35% too narrow, by our tests."], "structure": {"cell": {"a": 6.496, "c": 5.844}, "sites": [["Cs", "1a", 0, 0, 0], ["K", "1d", "1/3", "2/3", 0.5], ["Pb", "1f", "2/3", "1/3", 0.5], ["F", "6l", 0.4058, 0.0627, 0.6984]], "relaxed_in": "r²SCAN", "starting_structure": "a calculated one from the Alexandria database"}, "values": {"sites": {"Cs": {"Vzz_1e21_V_per_m2": -0.147, "asymmetry": 0.0, "isotope": "133Cs", "quadrupole_coupling_size_MHz": 0.012, "highest_NQR_line_MHz": 0.003}, "K": {"Vzz_1e21_V_per_m2": 2.1, "asymmetry": 0.0, "Vzz_axis": "along c", "isotope": "39K", "quadrupole_coupling_size_MHz": 3.07, "highest_NQR_line_MHz": 1.53}, "Pb": {"Vzz_1e21_V_per_m2": 5.25, "asymmetry": 0.0}, "F": {"Vzz_1e21_V_per_m2": 13.2, "asymmetry": 0.04}}}, "ground_state": {"method": "r²SCAN", "program": "dft", "energy_above_hull_meV_per_atom": 34, "magnetic_order": "none"}, "run_times": {"this_property": ["r²SCAN single point with electric field gradients (9 atoms, 252 k-points): 13 s on 4 vCPUs (Intel Xeon)."]}}